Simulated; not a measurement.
{"formula": "CrVSe3", "space_group": "R-3", "property": "plasma frequency and Fermi velocity", "method": {"name": "r²SCAN", "program": "The DFT code and BoltzTraP2 26.3.1", "known_error": "In our tests on 28 metals, its plasma frequencies missed the measured ones by 13% in the median and were mostly too high, most of all in the magnets Fe and FeSn, at 1.7 and 2.6 times the measured."}, "notes": ["BoltzTraP2 interpolated the bands from 1342 irreducible k-points. The sums over the Fermi surface are at 300 K, without spin–orbit coupling. The plasma frequency is Drude's, unscreened. All electrons are taken to have one mean free path λ, which isn't calculated. Correlations that make electrons heavier are left out.", "These are the figures of the magnetic order that is given, and can change much with that order.", "The remaining notes are on the crystal's structure and ground state.", "r²SCAN can give a metal moments that are too large, or that the real one lacks, and can choose the wrong order."], "caution": "Some of these results are doubtful; see the notes after them.", "values": {"plasma_frequency_eV": 0.62, "rms_fermi_velocity_1e5_m_per_s": 1.28, "resistivity_times_mean_free_path_1e-16_ohm_m2": 191, "lowest_plasma_frequency_eV": 0.56, "highest_plasma_frequency_eV": 0.72, "resistivity_times_mean_free_path_along_best_axis_1e-16_ohm_m2": 183, "resistivity_times_mean_free_path_along_worst_axis_1e-16_ohm_m2": 195, "spin_polarisation_of_current_percent": 83}, "structure": {"cell": {"a": 6.421, "c": 16.946}, "sites": [["Cr", "6c", 0, 0, 0.1578], ["V", "6c", 0, 0, 0.3391], ["Se", "18f", 0.0001, 0.3165, 0.2494]], "relaxed_in": "r²SCAN", "starting_structure": "a calculated one from the Alexandria database"}, "ground_state": {"method": "r²SCAN", "program": "dft", "energy_above_hull_meV_per_atom": 53, "magnetic_order": "ferromagnetic"}, "notes_on_the_results": {"notes": ["The plasma frequency is 0.56 eV in the ab plane and 0.72 along c, with a root mean square of 0.62.", "The resistivity times λ is 195 × 10⁻¹⁶ Ω m² in the ab plane and 183 along c, with a harmonic mean of 191.", "The mean plasma frequency is 0.59 eV for the majority spin and 0.18 eV for the minority spin, which add in squares. In these sums the two spins have 0.18 and 0.00 states per eV and atom. With one relaxation time, the current's spin polarisation is 83%, in favour of the majority spin.", "In this method it has few carriers, whose number rests on a slight overlap of the bands, so these figures are only rough.", "The remaining notes are on the crystal's structure and ground state.", "The search of magnetic orders also led to another form, with space group P-1 and 20.09 Å³ per atom, which is 3 meV per atom lower.", "Another structure of this formula, one from Alexandria in space group P2_1/m, lies 36 meV per atom below the crystal.", "The V ions lie on a symmetry axis and, by a rough count from the net moment, may have their d level partly filled, and no run started from a Jahn–Teller distortion that alternates from ion to ion. So r²SCAN could have missed a gap that needs such a distortion, or an order of the orbitals or charges.", "The ground state's bands, in r²SCAN, touch or overlap only slightly, and that functional can close a real gap."]}, "run_times": {"this_property": ["r²SCAN single point with band energies, 9 runs (10 atoms, 8×8×8 k-mesh, spin-polarised): from 18 s (bands at 74 k-points) to 56 s (bands at 320 k-points) on 16 vCPUs (AMD EPYC), summing to 5.8 min.", "BoltzTraP2, band interpolation and Boltzmann transport, 4 runs (10 atoms, 8 bands): from 4 s (74 irreducible k-points) to 13 s (1,342 irreducible k-points) on 4 vCPUs (AMD EPYC), summing to 25 s.", "Together these used 95 vCPU-minutes."]}}